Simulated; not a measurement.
{"formula": "MgMnSnF6", "space_group": "P312", "property": "band gap", "method": {"name": "HSE06, without phonons or spin–orbit coupling, but for the values that name the coupling", "program": "dft", "known_error": "We have no test on such salts of divalent manganese, and in our tests on ten ionic halides without moments, to which it gave 4 to 6 eV, HSE06 was 1.1 to 2.6 eV narrower than the measured band gap."}, "notes": ["The least direct gap is taken within one spin.", "HSE06's band edges were sought on its k-mesh, at points where the ground state's bands lie at or near their edges, and where its own levels pointed to a narrower gap. So a place that symmetry doesn't fix is usually taken from those bands, and is only rough.", "Excitations within a partly filled d shell can absorb light far below this gap.", "That is with the moments along c, and is only an estimate, since a magnet's band edges may be other states in the two methods.", "Coordinates of k are in the reciprocal axes of the conventional cell.", "The remaining notes are on the crystal's structure and ground state.", "r²SCAN+U can choose the wrong magnetic order, or give one to a crystal that really has none."], "caution": "The crystal's structure or ground state is in some doubt; see the notes after the results.", "values": {"band_gap_eV": 4.51, "gap_type": "indirect", "valence_top_at": "near k = (0.34, 0.32, 0.25)", "conduction_bottom_at": "A", "least_direct_gap_eV": 5.07, "least_direct_gap_at": "A", "band_gap_with_spin_orbit_eV": 4.47, "sizes_of_the_largest_moments_within_atomic_spheres_μB": {"Mn": 4.27}}, "structure": {"cell": {"a": 5.43, "c": 5.032}, "sites": [["Mg", "1a", 0, 0, 0], ["Mn", "1c", "1/3", "2/3", 0], ["Sn", "1f", "2/3", "1/3", 0.5], ["F", "6l", 0.0189, 0.3161, 0.7831]], "relaxed_in": "r²SCAN+U (U = 1.7 eV on Mn)", "starting_structure": "a calculated one from the Alexandria database"}, "ground_state": {"method": "r²SCAN+U", "program": "dft", "energy_above_hull_meV_per_atom": 69, "band_gap_eV": 3.55, "band_gap_with_spin_orbit_eV": 3.51, "magnetic_order": "ferromagnetic", "kind_of_order_is_decided_in_this_method": false}, "notes_on_the_results": {"notes": ["Both edges belong to the majority spin.", "The gap with spin–orbit coupling is HSE06's, less the 0.04 eV that the coupling takes from the gap in r²SCAN+U on this structure.", "The remaining notes are on the crystal's structure and ground state.", "The magnetic order is undecided, since the lowest states are too close to rank with confidence.", "The gap depends on the order: in r²SCAN+U and on the same k-points, another state, with opposed spins and no net moment, has a gap that is 0.28 eV wider."]}, "run_times": {"this_property": ["HSE06 single point with band energies (9 atoms, 4×4×4 k-mesh, bands at 2 k-points, spin-polarised): 53 s on 16 vCPUs (AMD EPYC)."]}}